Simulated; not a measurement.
{"formula": "CdSbS2Br", "space_group": "C2/m", "property": "spin–orbit splittings at the band edges", "method": {"name": "r²SCAN with spin–orbit coupling", "program": "dft", "known_error": "In our tests on 11 semiconductors with no atom heavier than tellurium, r²SCAN's split-off energies were typically 5% under the measured ones (in Carrier and Wei, arXiv:cond-mat/0403409), while its gaps are usually too narrow, and its spin splittings have had only one test against measurement (Sakano et al., arXiv:1205.3005)."}, "notes": ["The bands, and so the gap, were made self-consistent with spin–orbit coupling, with no atom moved.", "The crystal has an inversion, which with time reversal keeps every level twofold, so no band's spins are split.", "Coordinates of k are in the reciprocal axes of the conventional cell.", "The remaining notes are on the crystal's structure and ground state.", "The gap in r²SCAN is typically 20 to 30% too narrow, by our tests."], "values": {"r²SCAN_gap_without_the_coupling_eV": 1.86, "r²SCAN_gap_with_the_coupling_eV": 1.82, "valence_top_at": "near k = (0.96, 0, 0.21)", "conduction_bottom_at": "near k = (0.67, 0, 0)", "valence_spin_splitting_meV": 0, "valence_spin_splitting_coefficient_α_eV_Å": 0, "conduction_spin_splitting_meV": 0, "conduction_spin_splitting_coefficient_α_eV_Å": 0}, "structure": {"cell": {"a": 13.068, "b": 3.941, "c": 9.822, "beta": 91.62}, "sites": [["Cd", "2a", 0, 0, 0], ["Cd", "2c", 0, 0, 0.5], ["Sb", "4i", 0.2886, 0, 0.1847], ["S", "4i", 0.0839, 0, 0.7609], ["S", "4i", 0.3548, 0, 0.9505], ["Br", "4i", 0.3662, 0, 0.5741]], "relaxed_in": "r²SCAN", "starting_structure": "a measured one from the Crystallography Open Database"}, "ground_state": {"method": "r²SCAN", "program": "dft", "energy_above_hull_meV_per_atom": 0, "magnetic_order": "none"}, "notes_on_the_results": {"notes": ["Without the coupling, neither edge is a threefold level that lies clear of the other bands, so no split-off energy is given."]}, "run_times": {"this_property": ["r²SCAN+SOC single point with band energies (10 atoms, 40 k-points, with a search for the band edges over many further k-points): 15 s on 16 vCPUs (AMD EPYC)."]}}